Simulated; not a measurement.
{"formula": "Ca8Pd2Ga", "space_group": "Cm", "property": "relaxed structure and formation energy", "method": {"name": "r²SCAN", "program": "dft", "known_error": "On alloys and other crystals with few anions or none in our tests, it missed measured formation enthalpies by 0.05 eV per atom and volumes by 1.5% on average. Its competing phases and elements may have used any of our builds. Put on one zero, their energies agreed within 0.13 meV per atom in nine of ten, but about one magnetic run in fifty ended in another state."}, "notes": ["The hull is built from a list of measured and predicted phases of these elements, in the same method. Most of those were relaxed by a learned potential and then loosely by DFT, which in a few left the potential's cell as it was.", "In our tests the cohesive energies of 22 transition metals missed by 0.4 eV per atom on average, and a compound carries its elements' errors in proportion.", "The states at the Fermi level are averaged over about 0.1 eV.", "A label such as Ca1 counts that element's sites, in the structure's order.", "The formation energy is relative to fcc Ca, fcc Pd (ferromagnetic in r²SCAN, unlike the real metal; the moments lower that metal by about 10 meV per Pd atom) and α-Ga.", "Our list of phases has no other structure of this formula, so none was compared."], "structure": {"cell": {"a": 9.073, "b": 13.436, "c": 5.772, "beta": 104.84}, "sites": [["Ca", "2a", 0, 0, 0], ["Ca", "2a", 0.2616, 0, 0.619], ["Ca", "4b", 0.1297, 0.265, 0.8088], ["Ca", "4b", 0.3279, 0.3686, 0.3887], ["Ca", "4b", 0.4349, 0.1311, 0.2192], ["Pd", "4b", 0.1329, 0.1849, 0.3111], ["Ga", "2a", 0.629, 0, 0.8714]], "relaxed_in": "r²SCAN", "before_relaxation": {"source": "a calculated one from the Alexandria database", "space_group": "Cm", "cell": {"a": 9.09, "b": 13.453, "c": 5.811, "beta": 105.03}, "sites": [["Ca", "2a", 0, 0, 0], ["Ca", "2a", 0.2585, 0, 0.6178], ["Ca", "4b", 0.1282, 0.2645, 0.8082], ["Ca", "4b", 0.3269, 0.3691, 0.39], ["Ca", "4b", 0.4323, 0.1309, 0.2188], ["Pd", "4b", 0.1309, 0.185, 0.3104], ["Ga", "2a", 0.6275, 0, 0.8657]]}}, "values": {"formation_energy_eV_per_atom": -0.339, "energy_above_hull_meV_per_atom": 86, "cohesive_energy_eV_per_atom": 2.86, "band_gap_eV": 0.0, "states_at_fermi_level_per_eV_per_atom": 0.58, "unenhanced_sommerfeld_coefficient_mJ_per_K2_per_mol_of_atoms": 1.36, "density_g_per_cm3": 2.95, "volume_Å3_per_atom": 30.92, "magnetic_order": "none", "dimensions_of_bonding": 3, "is_polar": true, "nearest_neighbours_Å": {"Ca–Pd": 3.0, "Ca–Ga": 3.18}, "neighbours": {"Ca1, Ca2, Ca4 and Ca5": "2 Pd at 3.00 to 3.12 Å, 1 Ga at 3.26 to 3.54 Å and 8 Ca at 3.45 to 4.00 Å", "Ca3": "2 Pd at 3.08 and 3.09 Å, 1 Ga at 3.18 Å and 8 Ca at 3.58 to 4.00 Å", "Pd": "8 Ca at 3.00 to 3.12 Å [square antiprism]", "Ga": "8 Ca at 3.18 to 3.54 Å"}, "lowest_mixture_of_other_formulas": [{"formula": "Ca5Pd2", "space_group": "C2/c", "share_of_atoms": 0.347, "formation_energy_eV_per_atom": -0.484, "structure_is_from": "the Materials Project"}, {"formula": "Ca3Pd", "space_group": "Pnma", "share_of_atoms": 0.331, "formation_energy_eV_per_atom": -0.424, "structure_is_from": "the Materials Project"}, {"formula": "Ca28Ga11", "space_group": "Imm2", "share_of_atoms": 0.322, "formation_energy_eV_per_atom": -0.362, "structure_is_from": "the Materials Project"}], "energy_above_that_mixture_meV_per_atom": 86}, "notes_on_the_results": {"notes": ["DFT reaches this structure both by itself and after a learned potential has taken the relaxation's first steps. No distortion of lower symmetry was looked for, except any that an order of spins or orbitals brings, so the crystal may be unstable against one.", "No moments survive from a start with parallel spins."]}, "run_times": {"relaxation_and_ground_state": ["The learned potential PET-MAD, first guess at the structure, which DFT may not use (11 atoms): 10 s on 4 vCPUs (Intel Xeon).", "r²SCAN single point, 3 runs (11 atoms): from 27 s (96 k-points, light settings) to 61 s (24 k-points, spin-polarised) on 4 vCPUs (AMD EPYC), summing to 2.3 min.", "r²SCAN single point, 2 runs (11 atoms): 19 s (96 k-points, spin-polarised, light settings) and 20 s (288 k-points) on 16 vCPUs (AMD EPYC).", "r²SCAN relaxation, 2 runs (11 atoms): 10 s (54 k-points, 3 steps) and 25 s (135 k-points, 6 steps) on 16 vCPUs (AMD EPYC).", "r²SCAN single point with band energies (11 atoms, 144 k-points, bands at 186 k-points): 38 s on 16 vCPUs (AMD EPYC).", "Together these used 40 vCPU-minutes."]}}